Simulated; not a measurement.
{"formula": "LaRhSbO6", "space_group": "P312", "property": "infrared spectrum", "method": {"name": "PBEsol+U (U = 3.5 eV on Rh), from the harmonic vibrations at Γ and the Born charges", "program": "dft", "known_error": "In our tests of r²SCAN on 200 measured infrared and Raman lines of 41 crystals, half of the frequencies were within 1.6% and nine in ten within 7%, soft ones worst, but no intensity was compared with a measurement; none of those tests was on a magnet or was in PBEsol+U."}, "notes": ["By symmetry, the optical modes are 3A1, seen in Raman spectra alone; 5A2, seen in infrared spectra alone; and 8E, seen in both Raman and infrared spectra.", "Only a few kinds of bond are examined in naming a mode's motion, so it may also stretch others.", "The magnetic order has less symmetry than the atoms, and the modes are averaged over its domains, so any splitting that it causes is left out.", "The lines are at their harmonic, transverse frequencies. Stability away from Γ wasn't calculated. Intensities are areas, averaged over directions and for a mole of the formula as it's written. A relative one has the largest as 100, and is null where symmetry forbids the line. Brackets give the direction of the field that is absorbed. Only the main shares of the kinetic energy are given.", "The values leave out spin–orbit coupling.", "The remaining notes are on the crystal's structure and ground state.", "The magnetic orders were compared without spin–orbit coupling, which is strong on Rh, and can change which is lowest.", "r²SCAN can choose the wrong magnetic order, or give one to a crystal that really has none."], "caution": "The crystal's structure or ground state is in some doubt; see the notes after the results.", "structure": {"cell": {"a": 5.247, "c": 5.215}, "sites": [["La", "1a", 0, 0, 0], ["Rh", "1d", "1/3", "2/3", 0.5], ["Sb", "1f", "2/3", "1/3", 0.5], ["O", "6l", -0.0002, 0.3676, 0.2896]], "relaxed_in": "r²SCAN", "starting_structure": "a calculated one, made by putting other elements into a structure from the Materials Project or the Crystallography Open Database and relaxing it with the learned potential PET-OMat"}, "values": {"infrared_active_lines": 13, "strongest_line_cm-1": 482, "its_intensity_km_per_mol": 2392, "total_intensity_km_per_mol": 7114, "highest_polar_longitudinal_frequency_cm-1": 668, "lines": [{"frequency_cm-1": 123, "symmetry": "E (⊥ c)", "relative_intensity": 16, "raman_active": true, "kinetic_energy": "La 69%"}, {"frequency_cm-1": 125, "symmetry": "A2 (∥ c)", "relative_intensity": 10, "raman_active": false, "kinetic_energy": "La 50%, O 33%, Rh 17%"}, {"frequency_cm-1": 179, "symmetry": "A2 (∥ c)", "relative_intensity": 0, "raman_active": false, "kinetic_energy": "Sb 58%, Rh 27%"}, {"frequency_cm-1": 215, "symmetry": "E (⊥ c)", "relative_intensity": 8, "raman_active": true, "kinetic_energy": "O 87%"}, {"frequency_cm-1": 249, "symmetry": "A2 (∥ c)", "relative_intensity": 8, "raman_active": false, "kinetic_energy": "O 75%"}, {"frequency_cm-1": 269, "symmetry": "E (⊥ c)", "relative_intensity": 22, "raman_active": true, "kinetic_energy": "O 80%, Sb 19%"}, {"frequency_cm-1": 297, "symmetry": "A1", "relative_intensity": null, "raman_active": true, "kinetic_energy": "O 100%"}, {"frequency_cm-1": 311, "symmetry": "E (⊥ c)", "relative_intensity": 2, "raman_active": true, "kinetic_energy": "Rh 43%, O 31%, Sb 26%"}, {"frequency_cm-1": 482, "symmetry": "E (⊥ c)", "relative_intensity": 100, "raman_active": true, "kinetic_energy": "O 83%, Rh 17%", "motion": "stretches Rh–O"}, {"frequency_cm-1": 503, "symmetry": "E (⊥ c)", "relative_intensity": 66, "raman_active": true, "kinetic_energy": "O 93%", "motion": "stretches Sb–O"}, {"frequency_cm-1": 522, "symmetry": "A2 (∥ c)", "relative_intensity": 1, "raman_active": false, "kinetic_energy": "O 93%", "motion": "stretches Sb–O"}, {"frequency_cm-1": 537, "symmetry": "E (⊥ c)", "relative_intensity": 0, "raman_active": true, "kinetic_energy": "O 100%", "motion": "stretches Rh–O"}, {"frequency_cm-1": 561, "symmetry": "A2 (∥ c)", "relative_intensity": 60, "raman_active": false, "kinetic_energy": "O 71%, Rh 22%", "motion": "stretches Rh–O"}, {"frequency_cm-1": 586, "symmetry": "A1", "relative_intensity": null, "raman_active": true, "kinetic_energy": "O 100%", "motion": "stretches Rh–O and Sb–O"}, {"frequency_cm-1": 606, "symmetry": "E (⊥ c)", "relative_intensity": 4, "raman_active": true, "kinetic_energy": "O 94%", "motion": "stretches Sb–O"}, {"frequency_cm-1": 655, "symmetry": "A1", "relative_intensity": null, "raman_active": true, "kinetic_energy": "O 100%"}]}, "ground_state": {"method": "r²SCAN", "program": "dft", "energy_above_hull_meV_per_atom": 41, "magnetic_order": "ferromagnetic", "kind_of_order_is_decided_in_this_method": false}, "notes_on_the_results": {"notes": ["In r²SCAN the gap is under 0.3 eV, so the crystal was relaxed again in PBEsol+U, with a U of 3.5 eV on Rh. These results are for that crystal, and the structure that is given is the one from which it began. The new cell is 1.0% smaller, and its gap on the k-mesh is 0.62 eV.", "The Born charges, as means over directions and each element's atoms, are 4.79 for La, 3.17 for Rh, 4.68 for Sb and −2.11 for O. A line's dipole needn't follow from the mean Born charges, since their principal values run from 2.35 to 3.58 for Rh, from 2.60 to 5.72 for Sb and from −3.14 to −0.96 for O.", "The remaining notes are on the crystal's structure and ground state.", "The magnetic order is undecided, since the lowest states are too close to rank with confidence.", "A distortion to a lower symmetry strains the crystal by up to 1.2% and shifts atoms by up to 0.05 Å, which is averaged out in the structure that is given.", "Without a U, the gap in r²SCAN of a compound with moments on an open d shell can be several times too narrow."]}, "run_times": {"this_property": ["PBEsol+U single point, 5 runs (9 atoms, spin-polarised): from 7 s (72 k-points) to 23 s (384 k-points) on 4 vCPUs, summing to 69 s.", "PBEsol+U search for the lowest filling of the orbitals, 2 runs (9 atoms, 3×3×3 k-mesh, spin-polarised, light settings): 6 to 23 s each on 4 vCPUs.", "PBEsol+U relaxation, 2 runs (9 atoms, spin-polarised): 41 s (144 k-points, 10 steps) and 56 s (300 k-points, 2 steps) on 4 vCPUs (Intel Xeon).", "PBEsol+U single point with band energies, 2 runs (9 atoms, 300 k-points, spin-polarised): 34 s (bands at 10 k-points) and 2.3 min (bands at 273 k-points) on 4 vCPUs (Intel Xeon).", "PBEsol+U DFPT Γ-point phonons, permittivity and Born charges with their ground state (9 atoms, 300 k-points, further k-points of its own for the field's response, spin-polarised): 18 min on 4 vCPUs (Intel Xeon Platinum 8375C).", "Together these used 95 vCPU-minutes."]}}